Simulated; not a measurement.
{"formula": "CaHfO3", "space_group": "R-3c", "property": "spin–orbit splittings at the band edges", "method": {"name": "r²SCAN with spin–orbit coupling", "program": "dft", "known_error": "In our tests on 11 semiconductors with no atom heavier than tellurium, r²SCAN's split-off energies were typically 5% under the measured ones (in Carrier and Wei, arXiv:cond-mat/0403409), while its gaps are usually too narrow, and its spin splittings have had only one test against measurement (Sakano et al., arXiv:1205.3005)."}, "notes": ["The bands, and so the gap, were made self-consistent with spin–orbit coupling, with no atom moved.", "The crystal has an inversion, which with time reversal keeps every level twofold, so no band's spins are split.", "The remaining notes are on the crystal's structure and ground state.", "The gap in r²SCAN is typically 20 to 30% too narrow, by our tests."], "caution": "The crystal's structure or ground state is in some doubt; see the notes after the results.", "values": {"r²SCAN_gap_without_the_coupling_eV": 4.81, "r²SCAN_gap_with_the_coupling_eV": 4.77, "valence_top_at": "Γ", "conduction_bottom_at": "Γ", "valence_spin_splitting_meV": 0, "valence_spin_splitting_coefficient_α_eV_Å": 0, "conduction_split_off_energy_eV": 0.23, "conduction_spin_splitting_meV": 0, "conduction_spin_splitting_coefficient_α_eV_Å": 0}, "structure": {"cell": {"a": 5.673, "c": 13.911}, "sites": [["Ca", "6a", 0, 0, 0.25], ["Hf", "6b", 0, 0, 0], ["O", "18e", 0.4065, 0, 0.25]], "relaxed_in": "r²SCAN", "starting_structure": "a calculated one from the Open Quantum Materials Database"}, "ground_state": {"method": "r²SCAN", "program": "dft", "energy_above_hull_meV_per_atom": 32, "magnetic_order": "none"}, "notes_on_the_results": {"notes": ["Without the coupling, the conduction edge at Γ has three levels within 234 meV. With it, the second pair of levels there lies 177 meV higher than the first, and the third 370 meV higher. That fits one threefold level which the crystal field has split, with a split-off energy of 230 meV, though the levels' orbitals weren't examined.", "Without the coupling, the valence edge isn't a threefold level that lies clear of the other bands, so it gets no split-off energy.", "The remaining notes are on the crystal's structure and ground state.", "The crystal lies 32 meV per atom above another structure of this formula, one from the Materials Project in space group Pnma."]}, "run_times": {"this_property": ["r²SCAN+SOC single point with band energies (10 atoms, 4×4×4 k-mesh, with a search for the band edges over many further k-points): 7 s on 16 vCPUs (AMD EPYC)."]}}